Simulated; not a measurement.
{"formula": "TaMn2", "space_group": "P6_3/mmc", "property": "relaxed structure and ground state", "method": {"name": "PBEsol", "program": "VASP 6.6.1", "in_general": "The crystal is relaxed with density functional theory in VASP, a plane-wave PAW code, using PBEsol, a GGA functional, with spin. DFT starts from a learned potential's guess (PET-MAD or PET-OMat) where that lies near the starting structure, and from the starting structure too where the guess goes far. A few collinear magnetic orders are tried wherever a moment survives, and the relaxation keeps the starting symmetry unless such an order lowers it. All this is at 0 K, for perfectly ordered crystals, without zero-point energy, spin–orbit coupling, a Hubbard U or long-range dispersion forces. VASP gives the energies, forces and stresses, and our own optimiser moves the atoms and the cell, with the stress corrected for the finite cutoff."}, "caution": "Some of these results are doubtful; see the notes after them.", "values": {"volume_Å3_per_atom": 12.71, "density_g_per_cm3": 12.66, "formation_energy_eV_per_atom": -0.224, "band_gap_eV": 0.0, "magnetic_order": "antiferromagnetic", "net_spin_moment_μB_per_formula_unit": 0.0, "largest_atomic_spin_moment_μB": 0.62}, "structure": {"cell": {"a": 4.749, "c": 7.813}, "sites": [["Ta", "4f", "1/3", "2/3", 0.0633], ["Mn", "2a", 0, 0, 0], ["Mn", "6h", 0.8282, 0.6564, 0.25]], "relaxed_in": "PBEsol", "starting_structure": "a calculated one from the Materials Project", "before_relaxation": {"space_group": "P6_3/mmc", "cell": {"a": 4.952, "c": 7.869}, "sites": [["Ta", "4f", "1/3", "2/3", 0.0603], ["Mn", "2a", 0, 0, 0], ["Mn", "6h", 0.8301, 0.6602, 0.25]]}}, "notes_on_the_results": {"notes": ["Relaxed TaMn₂: space group P6_3/mmc, 12 atoms in the primitive cell, 12.71 Å³ per atom, 12.66 g/cm³", "Neighbours: Ta has 12 Mn at 2.79 Å and 4 Ta (3 at 2.91 and 1 at 2.92 Å). Mn1 has 6 Mn at 2.41 Å and 6 Ta at 2.79 Å [icosahedron]. Mn2 has 6 Mn (2 at 2.30, 2 at 2.41 and 2 at 2.45 Å) and 6 Ta at 2.79 Å [icosahedron].", "Formation energy: −0.224 eV per atom, from bcc Ta (space group Im-3m) and α-Mn (space group I-43m, taken as ferrimagnetic, unlike the real metal).", "Magnetism: undecided, since the lowest states are too close to rank with confidence. The results here are for one of them, which is antiferromagnetic, with no net moment. Spins are opposed in 2/3 of the Mn2–Mn2 pairs at 2.30 Å and in none of the Mn1–Mn2 pairs at 2.41 Å. The moments within atomic spheres, whose radii are about 0.4 of each atom's shortest bond and so grow with it, are Mn1 ±0.62; Mn2 ±0.45 and ±0.32 μB. DFT often gives a metal weak moments that the real one lacks, so these may not be real.", "This is the lowest state found from 32 collinear starts. On the structure relaxed from parallel spins, rougher runs with fewer k-points give the states these energies in meV per Mn, by the share of Mn2–Mn2 pairs that are opposed: this order (2/3 at 2.30 Å), −1.6; no moments, 0. With the full k-points, and relaxed only where that promised a gain, this state lies 2.3 meV per Mn below parallel spins.", "This order shifts atoms by up to 0.01 Å, which is averaged out in the structure above.", "Band gap (PBEsol): none, so it is a metal. The density of states at the Fermi level, averaged over about 0.1 eV, is 1.35 per eV per atom."]}, "run_times": {"this_calculation": ["VASP, PBEsol single point, 33 runs (12 atoms): from 67 s (192 k-points, light settings) to 18 min (500 k-points, spin-polarised) on 16 vCPUs, summing to 3.0 h.", "VASP, PBEsol single point, 7 runs (24 atoms, spin-polarised): from 10 min (96 k-points, light settings) to 40 min (160 k-points) on 32 vCPUs, summing to 2.3 h.", "The learned potential PET-OMat, finite-difference Hessian to precondition DFT's relaxation, 6 runs: from 9 s to 15 s (both of those: 12 atoms) on 4 vCPUs (AMD EPYC), summing to 71 s.", "VASP, PBEsol relaxation, 3 runs (12 atoms): from 5.7 min (196 k-points, 4 steps) to 25 min (144 k-points, spin-polarised, 12 steps) on 16 vCPUs, summing to 47 min.", "VASP, PBEsol relaxation, 3 runs (24 atoms, spin-polarised): from 45 min (72 k-points, 4 steps) to 97 min (60 k-points, 9 steps) on 32 vCPUs, summing to 3.3 h.", "VASP, PBEsol single point with band energies (24 atoms, 160 k-points, bands at 102 k-points, spin-polarised): 42 min on 32 vCPUs (AMD EPYC).", "Together these used 261 vCPU-hours."]}}